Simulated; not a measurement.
{"formula": "La5Fe3Ga2", "space_group": "I2_13", "property": "Bader charges", "method": {"name": "r²SCAN, with Bader's analysis of the density", "program": "our DFT code", "known_error": "In our tests on over 100 crystals, our DFT code's and VASP's mean charges of an element differed by 0.01 e in the median, and by about 0.3 e at most, in perchlorates, where our DFT code's match a calculation with all the electrons."}, "notes": ["Sites are numbered by element in the order of the structure's list, and are given only where an element's atoms differ by 0.05 e or more.", "A Bader charge is not an oxidation state: in a salt it's usually smaller, and in an alloy it also counts how the atoms share the space.", "Our own script averages the atoms' charges, and gives any maximum of the density on a bond between two like atoms of a non-metal or metalloid to those atoms.", "Electrons between the atoms, as in an electride, count as an atom's unless the density has a maximum there.", "The remaining notes are on the crystal's structure and ground state.", "r²SCAN puts the magnetic metals Cr, Fe and Co too low in energy beside many of their compounds, so one that has been made can seem unstable, most of all where that element is among its competing phases.", "r²SCAN can give a metal moments that are too large, or that the real one lacks, and can choose the wrong order."], "caution": "The crystal's structure or ground state is in some doubt; see the notes after the results.", "structure": {"cell": {"a": 9.911}, "sites": [["La", "8a", 0.1052, 0.1052, 0.1052], ["La", "12b", 0.4406, 0, 0.25], ["Fe", "12b", 0.8578, 0, 0.25], ["Ga", "8a", 0.2939, 0.2939, 0.2939]], "relaxed_in": "r²SCAN", "starting_structure": "a guess, made by putting other elements into a known structure and scaling its cell"}, "values": {"mean_charges_e": {"La": 0.93, "Fe": -0.96, "Ga": -0.87}, "charges_of_unlike_sites_e": {"La1": 0.8, "La2": 1.01}, "mean_basin_volumes_Å3": {"La": 25.9, "Fe": 22.0, "Ga": 24.0}}, "ground_state": {"method": "r²SCAN", "program": "our DFT code", "energy_above_hull_meV_per_atom": 236, "magnetic_order": "antiferromagnetic"}, "notes_on_the_results": {"notes": ["The remaining notes are on the crystal's structure and ground state.", "A non-collinear magnetic order, of which none was calculated, is likely to be lower.", "In its magnetic order, a distortion strains the crystal by up to 0.8% and shifts atoms by up to 0.04 Å, which is averaged out in the structure that is given."]}, "run_times": {"this_property": ["Our DFT code, r²SCAN single point with Bader charges (40 atoms, 108 k-points, spin-polarised): 36 min on 16 vCPUs (Intel Xeon)."]}}